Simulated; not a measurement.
{"formula": "BaB2O4", "space_group": "R-3c", "property": "surface energy and band edges", "of": {"face": "(0 0 0 1)", "termination": "Ba, with B3O6 at 0.85 Å beneath it as cut"}, "method": {"name": "r²SCAN on a slab, with HSE06 for the band edges that are marked so", "program": "dft", "known_error": "In our tests on ten faces, ionisation energies were on average 0.4 eV off in HSE06 and 0.8 in r²SCAN, and up to 1.1 and 1.7 too low (MgO), and seven faces' affinities 0.3 and 0.4 eV off on average, and up to 0.9 and 1.2; the surface energy is untested."}, "notes": ["The band edges are the crystal's own, and leave out the face's states in the gap.", "The cut breaks 13.2 Ba–O (2.81 Å) bonds per nm², for the two new faces together.", "The slab is bare and stoichiometric. A learned potential (PET-OMat) chose its cut and starting positions, from which r²SCAN relaxed it, with its middle held. A reconstruction may have been missed.", "The remaining notes are on the crystal's structure and ground state.", "A real form can lie above another if it is made at high pressure or temperature. DFT can also misrank two forms, as r²SCAN puts rutile above anatase, and hcp Co above bcc.", "The gap in r²SCAN is typically 20 to 30% too narrow, by our tests."], "caution": "Some of these results are doubtful; see the notes after them.", "values": {"surface_energy_J_per_m2": 0.47, "ionisation_energy_eV": 5.6, "electron_affinity_eV": 0.52, "ionisation_energy_hse06_eV": 6.44, "electron_affinity_hse06_eV": 0.24, "gap_at_face_eV": 4.87, "empty_surface_states_below_conduction_bottom_eV": 0.2, "tensile_surface_stress_averaged_over_directions_N_per_m": -1.7, "outer_atoms_move_out_from_slab_middle_A": {"Ba": -0.85}}, "structure": {"cell": {"a": 7.247, "c": 39.425}, "sites": [["Ba", "6a", 0, 0, 0.25], ["Ba", "12c", 0, 0, 0.1506], ["B", "36f", 0.0347, 0.2115, 0.4621], ["O", "36f", 0.0098, 0.2704, 0.7974], ["O", "36f", 0.0333, 0.2051, 0.5388]], "relaxed_in": "r²SCAN", "starting_structure": "a measured one from the Crystallography Open Database", "slab": {"atoms": 84, "thickness_A": 26.3, "surface_cell": {"a": 7.25, "b": 7.25, "gamma": 120.0}}}, "ground_state": {"method": "r²SCAN", "program": "dft", "energy_above_hull_meV_per_atom": 8, "magnetic_order": "none"}, "notes_on_the_results": {"notes": ["The lowest of the face's empty states lies only 0.73 eV under the vacuum level, and so may reach well outside the face.", "The remaining notes are on the crystal's structure and ground state.", "The crystal lies 8 meV per atom above another structure of this formula, one from our own calculations in space group P2_1/c."]}, "run_times": {"this_property": ["The learned potential PET-OMat, first guess at the structure, which DFT may not use (42 atoms): 11 s on 4 vCPUs (Intel Xeon).", "The learned potential PET-OMat, screening and relaxations of candidate slabs, 4 runs: from 4.4 min (at most 128 atoms, 1 face) to 15 min (at most 200 atoms, 4 faces) on 16 vCPUs, summing to 39 min.", "r²SCAN relaxation in a fixed cell, 8 runs (cell with vacuum): from 19 s (42 atoms, 9 k-points, 6 steps) to 4.5 min (210 atoms, 3 k-points, 8 steps) on 16 vCPUs (Intel Xeon), summing to 18 min.", "r²SCAN single point, 10 runs: from 28 s (84 atoms, 12 k-points) to 2.8 min (210 atoms, 3 k-points, cell with vacuum) on 16 vCPUs, summing to 12 min.", "r²SCAN single point, 5 runs (42 atoms): from 40 s (4 k-points, cell with vacuum) to 80 s (18 k-points) on 4 vCPUs (Intel Xeon), summing to 4.8 min.", "r²SCAN single point with band energies, 4 runs (cell with vacuum): from 42 s (84 atoms, 9 k-points, bands at 8 k-points) to 7.5 min (252 atoms, 3 k-points, bands at 10 k-points) on 16 vCPUs, summing to 17 min.", "r²SCAN single point with band energies (42 atoms, 16 k-points, bands at 1 k-point): 28 s on 4 vCPUs (Intel Xeon).", "HSE06 single point with band energies (42 atoms, 16 k-points, bands at 1 k-point): 48 s on 16 vCPUs (Intel Xeon).", "HSE06 single point, 3 runs (cell with vacuum): from 33 s (42 atoms, 4 k-points) to 9.7 min (168 atoms, 2 k-points) on 16 vCPUs (Intel Xeon), summing to 15 min.", "Together these used 27 vCPU-hours.", "These runs were for 4 cuts of its faces together."]}}